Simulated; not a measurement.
{"formula": "Y3Co2Ga4", "space_group": "C2/m", "property": "electric field gradients and quadrupole couplings", "method": {"name": "r²SCAN", "program": "dft", "known_error": "In our tests on 74 crystals, none a known magnet or with a U, 83 quadrupole couplings lay typically 10% from the measured ones, but small ones can be far off, and in four salts with nearly degenerate d orbitals Fe's Mössbauer splittings were mostly 1.6 to 3 times too large."}, "notes": ["The gradients are for atoms at rest. Vzz is the tensor's principal value of largest size. A coupling is the size of eQVzz/h, for the isotope's tabulated quadrupole moment Q (Stone, IAEA, INDC(NDS)-0833, 2021). A site's number counts its element's sites in the structure's order.", "The gradients are those of the magnetic state, whose order, uneven filling of the orbitals or slight distortion can give a site a gradient or an asymmetry that the structure's symmetry forbids. Where it makes a site's atoms differ, the largest is given. An NQR line leaves out the hyperfine field of that order, which would split it.", "The remaining notes are on the crystal's structure and ground state.", "r²SCAN puts the magnetic metals Cr, Fe and Co too low in energy beside many of their compounds, so one that has been made can seem unstable, most of all where that element is among its competing phases.", "r²SCAN can give a metal moments that are too large, or that the real one lacks, and can choose the wrong order."], "caution": "Some of these results are doubtful; see the notes after them.", "values": {"sites": {"Y1": {"Vzz_1e21_V_per_m2": -2.88, "asymmetry": 0.46}, "Y2": {"Vzz_1e21_V_per_m2": -1.21, "asymmetry": 0.44}, "Co": {"Vzz_1e21_V_per_m2": 4.22, "asymmetry": 0.72, "isotope": "59Co", "quadrupole_coupling_size_MHz": 42.9, "highest_NQR_line_MHz": 8.69}, "Ga1": {"Vzz_1e21_V_per_m2": -7.25, "asymmetry": 0.53, "Vzz_axis": "along b", "isotope": "69Ga", "quadrupole_coupling_size_MHz": 30.0, "highest_NQR_line_MHz": 15.7}, "Ga2": {"Vzz_1e21_V_per_m2": -4.8, "asymmetry": 0.28, "Vzz_axis": "at 33° to its shortest bond (to Co)", "isotope": "69Ga", "quadrupole_coupling_size_MHz": 19.8, "highest_NQR_line_MHz": 10.0}}}, "structure": {"cell": {"a": 10.523, "b": 4.249, "c": 8.198, "beta": 106.82}, "sites": [["Y", "2a", 0, 0, 0], ["Y", "4i", 0.3717, 0, 0.3115], ["Co", "4i", 0.3175, 0, 0.647], ["Ga", "4i", 0.1013, 0, 0.4112], ["Ga", "4i", 0.28, 0, 0.9244]], "relaxed_in": "r²SCAN", "starting_structure": "a calculated one from the Open Quantum Materials Database"}, "ground_state": {"method": "r²SCAN", "program": "dft", "energy_above_hull_meV_per_atom": 33, "magnetic_order": "antiferromagnetic"}, "notes_on_the_results": {"notes": ["By Löwdin's projections, Ga1's p orbital along the axis of Vzz holds 0.94 electrons, and the two across it 0.83 each on average; Ga2's p orbital along the axis of Vzz holds 0.92 electrons, and the two across it 0.82 each on average. These counts move charge from anions to cations, so they compare only between sites with like neighbours, and to about 0.03 electron. In our tests an imbalance of under 0.2 electron followed the gradient poorly.", "At Y1, Y2 and Co, a coarser mesh of k-points may change the gradient by up to a quarter, or by 0.04 × 10²¹ V/m² where it is small.", "The remaining notes are on the crystal's structure and ground state.", "In its magnetic order, a distortion shifts atoms by up to 0.03 Å, which is averaged out in the structure that is given."]}, "run_times": {"this_property": ["r²SCAN single point with electric field gradients, 2 runs (18 atoms, spin-polarised): 85 s (270 k-points) and 6.7 min (594 k-points) on 16 vCPUs (AMD EPYC).", "r²SCAN single point (18 atoms, 240 k-points, spin-polarised): 4.2 min on 16 vCPUs (AMD EPYC).", "Together these used 3.3 vCPU-hours."]}}